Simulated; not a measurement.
{"formula": "Mg2Ga", "space_group": "P-62c", "property": "orbital make-up of the electronic states", "method": {"name": "r²SCAN, with Löwdin's projections of the states", "program": "our DFT code", "known_error": "In our tests on 61 crystals, our DFT code and VASP agreed within 0.05 eV on a centre and 1 point on a share nine times in ten, but another choice of orbitals often changes a share by 10 to 60% of itself, and typically moves a centre by 0.1 eV, or by 0.3 for an early metal's d and 0.7 for a metal's p."}, "notes": ["Our DFT code projects the states on free atoms' orbitals, made orthogonal by Löwdin's method, and our own script averages over energy, so counts and shares are approximate.", "A shell's centre is the mean energy of the middle 80% of its filled states, over all its element's atoms, and its marks are the means around their 10% and 90% points. Its count includes its share of the bonds, so a formally empty shell has one too.", "Energies are from the Fermi level, and states are counted down to −17 eV. A shell may have gaps between its marks, so its centre is a mean and needn't be a level. Weight in a distant band can pull a mark far out, and the centre too.", "Densities of states are of both spins, and are converged to about 5%, except beside narrow peaks and in dips. Those at the Fermi level are averaged over about 0.1 eV, so beside a steep edge they take in its tail.", "The rest of the states lies in shells that aren't named, such as most elements' outer s, or in no orbital, as between the atoms. Most metals' empty p shells aren't projected on, so their neighbours' counts and shares take in part of that weight."], "structure": {"cell": {"a": 7.718, "c": 6.869}, "sites": [["Mg", "6g", 0.2777, 0, 0], ["Mg", "6h", 0.0219, 0.6269, 0.25], ["Ga", "2b", 0, 0, 0.25], ["Ga", "4f", "1/3", "2/3", 0.5347]], "relaxed_in": "r²SCAN", "starting_structure": "a measured one from the Crystallography Open Database"}, "values": {"filled_shells": {"Ga 4s": {"electrons_per_atom": 1.6, "centre_eV": -6.37, "lower_mark_eV": -8.5, "upper_mark_eV": -2.4}, "Ga 4p": {"electrons_per_atom": 3.6, "centre_eV": -2.51, "lower_mark_eV": -5.4, "upper_mark_eV": -0.5}}, "states_at_the_fermi_level_per_eV_per_atom": 0.29, "mean_states_per_eV_per_atom_in_ranges_from_the_fermi_level": {"−1.5 to 0 eV": 0.34, "−0.3 to 0 eV": 0.32, "0 to 0.3 eV": 0.26, "0 to 1.5 eV": 0.31}, "shares_at_the_fermi_level_percent": {"Ga 4p": 54, "Ga 4s": 8, "the rest": 38}, "states_at_the_fermi_level_per_eV_per_atom_of_its_element": {"Ga 4s": 0.066, "Ga 4p": 0.47}}, "ground_state": {"method": "r²SCAN", "program": "our DFT code", "energy_above_hull_meV_per_atom": 0, "magnetic_order": "none"}, "notes_on_the_results": {"notes": ["Within 1.5 eV of the Fermi level the density of states, per eV and atom and averaged over about 0.1 eV, is highest (0.42) at −1.35 eV. Within 1.5 eV of the Fermi level it is lowest (0.26) at +0.10 eV."]}, "run_times": {"this_property": ["Our DFT code, r²SCAN single point with density of states (18 atoms, 180 k-points, 10×10×10 k-mesh for the density of states): 31 s on 16 vCPUs (AMD EPYC)."]}}